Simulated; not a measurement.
{"formula": "Bi2Se3", "space_group": "R-3m", "property": "relaxed structure and ground state", "method": {"name": "PBE0", "program": "dft", "in_general": "The crystal is relaxed with density functional theory in a plane-wave PAW code, using PBE0, a hybrid functional with a quarter of exact exchange, with spin. DFT starts from a learned potential's guess (PET-MAD or PET-OMat) where that lies near the starting structure, and from the starting structure too where the guess goes far. A few collinear magnetic orders are tried wherever a moment survives, and the relaxation keeps the starting symmetry unless such an order lowers it. All this is at 0 K, for perfectly ordered crystals, without zero-point energy, spin–orbit coupling, a Hubbard U or long-range dispersion forces. Here r²SCAN relaxes each crystal first and searches its magnetic orders. PBE0 then relaxes it again on a coarser k-mesh, and its energy is corrected to the usual mesh by the change that r²SCAN shows between the two. In HSE06, where we tested it, that leaves an error of about 2 meV per atom in an insulator, and up to 20 in a metal. Where both functionals give a crystal no moments and a gap of over 0.15 eV, and r²SCAN shows that the coarser mesh displaces its structure, that is corrected in the same way.", "caveats": ["Spin–orbit coupling, which is left out, may narrow this gap. In our tests on 266 insulators with bismuth, pooled over methods from PBE and r²SCAN to hybrids and G₀W₀, it took 0.45 eV off the gap in the median, and up to 1.7."]}, "values": {"volume_Å3_per_atom": 31.18, "density_g_per_cm3": 6.97, "formation_energy_eV_per_atom": -0.391, "band_gap_eV": 1.8, "least_direct_gap_eV": 1.85, "magnetic_order": "none"}, "structure": {"cell": {"a": 4.147, "c": 31.41}, "sites": [["Bi", "6c", 0, 0, 0.3951], ["Se", "3a", 0, 0, 0], ["Se", "6c", 0, 0, 0.2227]], "relaxed_in": "PBE0", "starting_structure": "a measured one from the Crystallography Open Database", "before_relaxation": {"space_group": "R-3m", "cell": {"a": 4.143, "c": 28.636}, "sites": [["Bi", "6c", 0, 0, 0.4008], ["Se", "3a", 0, 0, 0], ["Se", "6c", 0, 0, 0.2117]]}}, "measured": ["Measured at an unlisted temperature: a = 4.143 Å and c = 28.636 Å (Nakajima, Journal of Physics and Chemistry of Solids, 1963; COD 9011965). The relaxed volume is 9.9% larger. In the measured cell, the relaxed fractional coordinates put every atom within 0.32 Å of its measured place."], "notes_on_the_results": {"notes": ["Relaxed Bi₂Se₃: space group R-3m, 5 atoms in the primitive cell, 31.18 Å³ per atom, 6.97 g/cm³", "Neighbours: Bi has 6 Se (3 at 2.84 and 3 at 3.08 Å) [BiSe₆ octahedron, angles 85 to 94°]. Se1 has 6 Bi at 3.08 Å. Se2 has 3 Bi at 2.84 Å.", "The strongest bonds, judged by their lengths, form layers, and the shortest contact between those is Se–Se at 4.26 Å.", "Formation energy: −0.391 eV per atom, from rhombohedral Bi (space group R-3m) and trigonal Se (space group P3_121).", "Magnetism: no moments.", "r²SCAN had relaxed the crystal to 30.32 Å³ per atom.", "Band gap (PBE0): 1.80 eV, indirect, from a point near k = (0.19, 0, 1.44) to Γ. The least direct gap is 1.85 eV, at Γ. Spin–orbit coupling, which is left out, may narrow this gap. In our tests on 266 insulators with bismuth, pooled over methods from PBE and r²SCAN to hybrids and G₀W₀, it took 0.45 eV off the gap in the median, and up to 1.7. On this structure r²SCAN's gap is 1.03 eV, and its least direct gap is 1.08 eV. Here k is in the reciprocal axes of the conventional cell."]}, "run_times": {"this_calculation": ["r²SCAN single point (5 atoms, 100 k-points, spin-polarised): 11 s on 4 vCPUs (Intel Xeon).", "r²SCAN relaxation, 2 runs (5 atoms): 31 s (121 k-points, 9 steps) and 50 s (338 k-points, 7 steps) on 4 vCPUs (Intel Xeon).", "PBE0 relaxation (5 atoms, 169 k-points, 8 steps): 5.8 min on 16 vCPUs (Intel Xeon).", "r²SCAN single point, 2 runs (5 atoms): 5 s (169 k-points) and 9 s (392 k-points) on 4 vCPUs (Intel Xeon).", "r²SCAN single point with band energies, 2 runs (5 atoms, 100 k-points): 10 s (bands at 14 k-points) and 20 s (bands at 60 k-points) on 4 vCPUs (Intel Xeon).", "PBE0 single point with band energies (5 atoms, 100 k-points, bands at 1 k-point): 52 s on 16 vCPUs (Intel Xeon).", "Together these used 1.9 vCPU-hours."]}}